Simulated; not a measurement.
{"formula": "C12H32Au2Cl8N2O6", "space_group": "P-1", "property": "relaxed structure and formation energy", "method": {"name": "r²SCAN+rVV10", "program": "dft", "known_error": "On molecular and organic crystals with hydrogen in our tests, none with a Hubbard U, it put 14 formation energies 0.1 eV per atom below their measured enthalpies, and made volumes 5% too small, on average. Its competing phases and elements may have used any of our builds. Put on one zero, their energies agreed within 0.13 meV per atom in nine of ten, but about one magnetic run in fifty ended in another state."}, "notes": ["The values with spin–orbit coupling rest on a further run, with no atom moved. All the others leave it out.", "The hull is built from a list of measured and predicted phases of these elements, in the same method. Most of those were relaxed by a learned potential and then loosely by DFT, which in a few left the potential's cell as it was.", "In our tests the cohesive energies of 22 transition metals missed by 0.4 eV per atom on average, and a compound carries its elements' errors in proportion.", "The formation energy leaves out zero-point energy, which matters with so much hydrogen, and in our tests those of compounds rich in N–H bonds lay 0.06 to 0.19 eV per atom below their measured enthalpies.", "The cohesive energy is relative to free atoms, and not to free molecules.", "An organic compound can lie far above the hull and still keep, since its bonds change only over high barriers.", "The groups are judged by their atoms' distances, and leave out bonds to metals.", "A label such as H1 counts that element's sites, in the structure's order.", "The formation energy is relative to N₂ molecules, H₂ molecules, fcc Au, graphite, O₂ molecules and Cl₂ molecules.", "Our list of phases has no other structure of this formula, so none was compared."], "caution": "Some of these results are doubtful; see the notes after them.", "structure": {"cell": {"a": 7.922, "b": 8.387, "c": 11.067, "alpha": 71.86, "beta": 76.39, "gamma": 74.25}, "sites": [["N", "2i", 0.1206, 0.477, 0.2413], ["H", "2i", 0.0612, 0.1626, 0.3734], ["H", "2i", 0.045, 0.5306, 0.3165], ["H", "2i", 0.1034, 0.3211, 0.13], ["H", "2i", 0.0955, 0.5308, 0.8328], ["H", "2i", 0.0916, 0.8454, 0.7175], ["H", "2i", 0.1181, 0.8492, 0.4314], ["H", "2i", 0.14, 0.5801, 0.1634], ["H", "2i", 0.1785, 0.4327, 0.529], ["H", "2i", 0.1865, 0.2564, 0.6306], ["H", "2i", 0.2822, 0.8973, 0.494], ["H", "2i", 0.2799, 0.2731, 0.3581], ["H", "2i", 0.3657, 0.3187, 0.1905], ["H", "2i", 0.4145, 0.7785, 0.3056], ["H", "2i", 0.427, 0.5905, 0.1971], ["H", "2i", 0.4986, 0.6386, 0.4458], ["H", "2i", 0.4616, 0.5887, 0.6934], ["Au", "2i", 0.2728, 0.9502, 0.9302], ["C", "2i", 0.0181, 0.3774, 0.2058], ["C", "2i", 0.0458, 0.7595, 0.6813], ["C", "2i", 0.2346, 0.7934, 0.4804], ["C", "2i", 0.2994, 0.3752, 0.2703], ["C", "2i", 0.3788, 0.6938, 0.4005], ["C", "2i", 0.4074, 0.4879, 0.2857], ["O", "2i", 0.106, 0.3506, 0.5822], ["O", "2i", 0.1867, 0.6783, 0.6007], ["O", "2i", 0.31, 0.5606, 0.3882], ["Cl", "2i", 0.153, 0.9144, 0.1446], ["Cl", "2i", 0.2768, 0.6675, 0.9496], ["Cl", "2i", 0.2875, 0.2258, 0.9131], ["Cl", "2i", 0.3761, 0.9897, 0.7117]], "relaxed_in": "r²SCAN+rVV10", "before_relaxation": {"source": "a measured one from the Crystallography Open Database", "space_group": "P-1", "cell": {"a": 8.017, "b": 8.336, "c": 11.299, "alpha": 73.06, "beta": 75.96, "gamma": 74.93}, "sites": [["N", "2i", 0.1176, 0.4811, 0.2402], ["H", "2i", 0.0432, 0.1785, 0.3569], ["H", "2i", 0.0576, 0.5177, 0.3091], ["H", "2i", 0.081, 0.3311, 0.139], ["H", "2i", 0.09, 0.5367, 0.8257], ["H", "2i", 0.0998, 0.8274, 0.7147], ["H", "2i", 0.1303, 0.8385, 0.4434], ["H", "2i", 0.1328, 0.5741, 0.177], ["H", "2i", 0.166, 0.406, 0.549], ["H", "2i", 0.189, 0.264, 0.618], ["H", "2i", 0.2733, 0.88, 0.4975], ["H", "2i", 0.2787, 0.2856, 0.3406], ["H", "2i", 0.3544, 0.3272, 0.1957], ["H", "2i", 0.4062, 0.7677, 0.3202], ["H", "2i", 0.421, 0.5783, 0.2087], ["H", "2i", 0.4779, 0.6447, 0.4403], ["H", "2i", 0.4848, 0.5806, 0.6983], ["Au", "2i", 0.2742, 0.949, 0.9365], ["C", "2i", 0.0105, 0.3837, 0.206], ["C", "2i", 0.0532, 0.7528, 0.6851], ["C", "2i", 0.2321, 0.7883, 0.4839], ["C", "2i", 0.2938, 0.3778, 0.2657], ["C", "2i", 0.3743, 0.6921, 0.4016], ["C", "2i", 0.4019, 0.4874, 0.2838], ["O", "2i", 0.1136, 0.3371, 0.5862], ["O", "2i", 0.1857, 0.6728, 0.6006], ["O", "2i", 0.3055, 0.5576, 0.3877], ["Cl", "2i", 0.1516, 0.917, 0.1442], ["Cl", "2i", 0.2752, 0.6686, 0.9533], ["Cl", "2i", 0.2901, 0.2227, 0.9224], ["Cl", "2i", 0.382, 0.9841, 0.7254]]}}, "values": {"formation_energy_eV_per_atom": -0.456, "energy_above_hull_meV_per_atom": 180, "cohesive_energy_eV_per_atom": 3.88, "band_gap_eV": 1.47, "gap_is_direct": false, "least_direct_gap_eV": 1.48, "density_g_per_cm3": 2.45, "volume_Å3_per_atom": 10.7, "magnetic_order": "none", "formation_energy_with_spin_orbit_eV_per_atom": -0.458, "band_gap_with_spin_orbit_eV": 1.51, "least_direct_gap_with_spin_orbit_eV": 1.53, "covalent_groups_of_non_metals_per_formula_unit": {"C12H28N2O4": 1, "H2O": 2}, "dimensions_of_bonding": 0, "is_polar": false, "nearest_neighbours_Å": {"H–O": 0.97, "N–H": 1.03, "H–C": 1.09, "C–O": 1.41, "Au–Cl": 2.29}, "neighbours": {"N": "2 H at 1.03 and 1.05 Å (105° apart) and 2 C at 1.49 and 1.50 Å (C–N–C 113°)", "H1, H3, H4, H5, H6, H10, H11, H12, H13, H14, H15 and H16": "1 C at 1.09 to 1.10 Å", "H2": "1 N at 1.05 Å, facing 1 O at 1.76 Å (N–H···O 168°)", "H7": "1 N at 1.03 Å, facing 1 Cl at 2.34 Å (N–H···Cl 146°)", "H8": "1 O at 0.98 Å, facing 1 O at 1.86 Å (O–H···O 162°)", "H9": "1 O at 0.97 Å, facing 1 Cl at 2.37 Å (O–H···Cl 165°)", "Au": "4 Cl (1 at 2.29, 1 at 2.30 and 2 at 2.31 Å) [AuCl₄ square]", "C1 and C4": "2 H at 1.09 Å (109° apart), 1 N at 1.49 to 1.50 Å and 1 C at 1.50 Å (N–C–C 111 to 113°)", "C2, C3, C5 and C6": "2 H at 1.09 to 1.10 Å (108 to 109° apart), 1 O at 1.41 to 1.42 Å and 1 C at 1.50 Å (O–C–C 107 to 108°)", "O1": "2 H at 0.97 and 0.98 Å (106° apart)", "O2 and O3": "2 C at 1.41 to 1.42 Å (112 to 114° apart)", "Cl1, Cl2, Cl3 and Cl4": "1 Au at 2.29 to 2.31 Å"}, "lowest_mixture_of_other_formulas": [{"formula": "(H3O)Cl", "space_group": "R3m", "share_of_atoms": 0.484, "formation_energy_eV_per_atom": -0.969, "structure_is_from": "the Materials Project"}, {"formula": "NH4Cl", "space_group": "P-43m", "share_of_atoms": 0.194, "formation_energy_eV_per_atom": -0.706, "structure_is_from": "the Materials Project"}, {"formula": "C", "share_of_atoms": 0.169}, {"formula": "CH4", "space_group": "I-43m", "share_of_atoms": 0.121, "formation_energy_eV_per_atom": -0.258, "structure_is_from": "the Materials Project"}, {"formula": "Au", "share_of_atoms": 0.032}], "energy_above_that_mixture_meV_per_atom": 180}, "measured": ["Measured at 120 K: a = 8.017 Å, b = 8.336 Å, c = 11.299 Å, α = 73.06°, β = 75.96° and γ = 74.93° (Acta Crystallographica E, 2008; COD 2218440). The relaxed volume is 3.3% smaller. In the measured cell, the relaxed fractional coordinates put every atom but H within 0.17 Å of its measured place, and every H within 0.29 Å. A measured place of H is often rough, above all where it was found with X-rays, which hardly see H and put it too near the atom that it is bonded to."], "notes_on_the_results": {"notes": ["DFT reaches this structure both by itself and after a learned potential has taken the relaxation's first steps. No distortion of lower symmetry was looked for, except any that an order of spins or orbitals brings, so the crystal may be unstable against one.", "The strongest bonds, judged by their lengths, form separate C₁₂H₂₈O₄N₂, AuCl₄ and H₂O groups, and the shortest contact between those is H–O at 1.76 Å. Between atoms other than H it is N–O at 2.80 Å.", "No moments survive from a start with parallel spins.", "The band gap is indirect, from the zone-boundary point k = (0.5, 0.5, 0.5) to the zone-boundary point k = (0.5, 0, 0). The least direct gap lies at Γ. Here k is in the reciprocal axes of the conventional cell.", "In our tests on crystals of molecules, so narrow a gap in r²SCAN+rVV10 was typically 25 to 40% narrower than HSE06's."]}, "run_times": {"relaxation_and_ground_state": ["The learned potential PET-MAD, first guess at the structure, which DFT may not use (62 atoms): 68 s on 4 vCPUs (AMD EPYC).", "r²SCAN+rVV10 single point, 3 runs (62 atoms): from 8 s (12 k-points) to 15 s (18 k-points, spin-polarised) on 16 vCPUs (AMD EPYC), summing to 36 s.", "r²SCAN+rVV10 relaxation, 4 runs (62 atoms): from 12 s (18 k-points, 2 steps) to 32 s (18 k-points, 12 steps) on 16 vCPUs (AMD EPYC), summing to 86 s.", "r²SCAN+rVV10 single point with band energies, 2 runs (62 atoms, 18 k-points): 19 s (bands at 51 k-points) and 53 s (bands at 95 k-points) on 16 vCPUs (AMD EPYC).", "r²SCAN+rVV10+SOC single point with band energies (62 atoms, 12 k-points, bands at 12 k-points): 27 s on 16 vCPUs (AMD EPYC).", "Together these used 63 vCPU-minutes."]}}